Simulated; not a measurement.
{"formula": "Ni2PdZn8", "space_group": "C2/m", "property": "Bader charges", "method": {"name": "r²SCAN, with Bader's analysis of the density", "program": "our DFT code", "known_error": "In our tests on over 100 crystals, our DFT code's and VASP's mean charges of an element differed by 0.01 e in the median, and by about 0.3 e at most, in perchlorates, where our DFT code's match a calculation with all the electrons."}, "notes": ["Sites are numbered by element in the order of the structure's list, and are given only where an element's atoms differ by 0.05 e or more.", "A Bader charge is not an oxidation state: in a salt it's usually smaller, and in an alloy it also counts how the atoms share the space.", "Our own script averages the atoms' charges, and gives any maximum of the density on a bond between two like atoms of a non-metal or metalloid to those atoms.", "Electrons between the atoms, as in an electride, count as an atom's unless the density has a maximum there."], "structure": {"cell": {"a": 13.253, "b": 3.775, "c": 6.077, "beta": 109.59}, "sites": [["Ni", "4i", 0.2725, 0, 0.355], ["Pd", "2a", 0, 0, 0], ["Zn", "4i", 0.1035, 0, 0.4639], ["Zn", "4i", 0.184, 0, 0.911], ["Zn", "4i", 0.3555, 0, 0.7959], ["Zn", "4i", 0.4527, 0, 0.2723]], "relaxed_in": "r²SCAN", "starting_structure": "a calculated one from the Alexandria database"}, "values": {"mean_charges_e": {"Ni": -0.31, "Pd": -0.67, "Zn": 0.16}, "charges_of_unlike_sites_e": {"Zn1": 0.16, "Zn2": 0.12, "Zn3": 0.24, "Zn4": 0.12}, "mean_basin_volumes_Å3": {"Ni": 12.8, "Pd": 17.5, "Zn": 12.5}}, "ground_state": {"method": "r²SCAN", "program": "our DFT code", "energy_above_hull_meV_per_atom": 30, "magnetic_order": "none"}, "run_times": {"this_property": ["Our DFT code, r²SCAN single point with Bader charges (11 atoms, 648 k-points): 30 s on 16 vCPUs (Intel Xeon)."]}}